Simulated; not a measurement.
{"formula": "Sc6CBi2", "space_group": "Fm-3m", "property": "optical response and colour of a metal", "method": {"name": "r²SCAN", "program": "dft", "known_error": "In our tests on 21 metals, its reflectance near 633 nm missed the measured one by 4 percentage points in the median, but by 19 to 28 in copper, TiN and AuAl₂, and in an earlier test by 38 in VN."}, "notes": ["The spectrum is that of independent particles, without local fields or spin–orbit coupling. The free electrons' damping isn't calculated, but taken as 0.1 eV. The transitions between bands are smeared by 0.1 eV, and their lifetimes, which would smooth peaks and dips, are left out.", "A reflectance is a flat surface's at normal incidence, and the colour is that of its mirror reflection in daylight. They and ε are means over polarisations. The film is free-standing and has that mean ε, and the sunlight is AM1.5G. The sphere is far smaller than the wavelength, and a value for a range is a mean over photon energy. The dip is the lowest clear local minimum from 390 to 750 nm, and its place is only rough.", "These are the figures of the magnetic order that is given, and can change much with that order. The plasma energy and colour can be far off if the moments are false.", "The lowest plasmon is taken as the first energy at which ε₁ rises through zero with an ε₂ under 2, or under 5 if that zero is sharp. The strongest peak of energy loss can lie far higher. Over 8 eV ε₁ often grazes zero, so the plasmon can be many eV wide, and another zero could have counted. Its energy hasn't been tested against measurement.", "The remaining notes are on the crystal's structure and ground state.", "r²SCAN can give a metal moments that are too large, or that the real one lacks, and can choose the wrong order."], "values": {"unscreened_plasma_energy_of_free_electrons_eV": 2.54, "lowest_plasmon_eV": 14.53, "interband_onset_eV": null, "reflectance_percent": {"450 nm": 37, "550 nm": 36, "633 nm": 38, "650 nm": 38}, "permittivity_at_633_nm": {"ε1": 4.2, "ε2": 10}, "dip_in_reflectance": {"wavelength_nm": 490, "reflectance_percent": 34}, "interband_ε2": {"0.5 eV": 69, "0.75 eV": 37, "1 eV": 21, "1.25 eV": 16, "1.5 eV": 13, "2 eV": 10, "3 eV": 12, "5 eV": 12}, "colour_CIELAB": {"L*": 67, "a*": 3, "b*": -1, "C*": 3}, "sunlight_absorbed_by_an_opaque_piece_percent": 54, "daylight_through_a_10_nm_film_percent": 41, "absorption_of_a_small_sphere_in_water_um2_per_um3": {"400 to 700 nm": 14, "700 to 1350 nm": 9.2}, "mean_interband_ε2_from_800_to_2500_nm": 28}, "structure": {"cell": {"a": 9.143}, "sites": [["Sc", "24e", 0.2488, 0, 0], ["C", "4a", 0, 0, 0], ["Bi", "8c", 0.25, 0.25, 0.25]], "relaxed_in": "r²SCAN", "starting_structure": "a calculated one from the Alexandria database"}, "ground_state": {"method": "r²SCAN", "program": "dft", "energy_above_hull_meV_per_atom": 68, "magnetic_order": "ferromagnetic"}, "notes_on_the_results": {"notes": ["The mean ε₁ first rises through zero at 0.30 eV, but with an ε₂ of 81 that is too damped to count as a plasmon. The lowest zero that is sharp, or has little loss, is the plasmon at 14.53 eV.", "Up to 8 eV, the mean ε₂ of the transitions between bands has local peaks of 14 at 3.7 eV and 5.9 at 6.7 eV. It is already over 1 at 0.3 eV, the lowest energy that is looked at, so no onset is given. A clear window, in which it stays under 1 just above the plasmon, is looked for only where the plasmon lies under 5 eV.", "The absorption of a small sphere of it in water has no strong, clear peak between 0.5 and 5 eV, but rises to 46 μm² per μm³ by 5 eV. The sphere's plasmon needs ε₁ near −3.5 and a small ε₂."]}, "run_times": {"this_property": ["r²SCAN single point with independent-particle optics (9 atoms, 8×8×8 k-mesh, 138 bands, k·p interpolation between the k-points, spin-polarised): 86 s on 4 vCPUs (AMD EPYC)."]}}